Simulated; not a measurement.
{"formula": "Bi2Mo3O12", "space_group": "P2_1/c", "property": "point defect", "of": {"defect": "interstitial O"}, "method": {"name": "r²SCAN supercell at one k-point, searched from several starting structures in PBEsol, corrected for its size, and set against HSE06's band edges", "program": "VASP 6.6.1, with our DFT code for the band edges and the permittivity, and pydefect 0.10.1 for the correction", "known_error": "This sort of defect wasn't checked systematically, but donors' levels deeper than 0.1 eV were 0.4 eV from measured ones on average, and anion vacancies' 0.6 eV; formation energies were 0.5 eV off for Schottky and Frenkel pairs, nearly all in halides, and a like calculation of neutral oxygen vacancies was 0.8 eV off."}, "notes": ["Charges from +4 to −2 were calculated, in a supercell of 136 atoms whose images lie 12.0 Å apart. There, at one mean-value k-point, away from Γ, VASP relaxed 23 defect structures with PBEsol, and then, with r²SCAN, the best at each charge that the defect held. A relaxation stops, often at its first step in the second functional, once it is predicted to gain under 4 meV more in the first or 8 meV in the second, and that gain is counted. One that runs out of steps may have up to 50 meV left. The size correction (after Kumagai and Oba) uses a static permittivity of 18 to 37 by axis.", "The remaining notes are on the crystal's structure and ground state.", "With spin–orbit coupling a gap in r²SCAN is usually too narrow, so it needn't be nearer the real one than the gap without."], "caution": "Some of these results are doubtful; see the notes after them.", "structure": {"cell": {"a": 7.709, "b": 11.463, "c": 11.951, "beta": 114.61}, "sites": [["Bi", "4e", 0.09, 0.1294, 0.4181], ["Bi", "4e", 0.2634, 0.6329, 0.7562], ["Mo", "4e", 0.0435, 0.6139, 0.4191], ["Mo", "4e", 0.2601, 0.1321, 0.8006], ["Mo", "4e", 0.4241, 0.6501, 0.1073], ["O", "4e", 0.0444, 0.2087, 0.8007], ["O", "4e", 0.0606, 0.0542, 0.2394], ["O", "4e", 0.1276, 0.2108, 0.0783], ["O", "4e", 0.1345, 0.5493, 0.5777], ["O", "4e", 0.1564, 0.0584, 0.6603], ["O", "4e", 0.2219, 0.6962, 0.1489], ["O", "4e", 0.2319, 0.7043, 0.4328], ["O", "4e", 0.2962, 0.5606, 0.9791], ["O", "4e", 0.3035, 0.0289, 0.9111], ["O", "4e", 0.3754, 0.2069, 0.4284], ["O", "4e", 0.4568, 0.0503, 0.2799], ["O", "4e", 0.4881, 0.185, 0.7973]], "relaxed_in": "r²SCAN", "starting_structure": "a calculated one from the Materials Project"}, "values": {"host_band_gap_eV": 3.68, "stable_charges": [2, 1, 0, -2], "further_charges_may_be_stable": true, "transition_levels": [{"charges": "+2/+1", "above_valence_band_eV": 1.04, "below_conduction_band_eV": 2.65}, {"charges": "+1/0", "above_valence_band_eV": 1.08, "below_conduction_band_eV": 2.6}, {"charges": "0/-2", "above_valence_band_eV": 1.9, "below_conduction_band_eV": 1.78}], "formation_energy_with_fermi_level_at_valence_band_top_eV": {"+2": 0.26, "+1": 1.3, "0": 2.38, "-1": 4.43, "-2": 6.18}, "formation_energy_with_fermi_level_in_mid_gap_eV": 2.38, "growth_for_these_energies": {"favours_the_defect": "most", "chemical_potentials_from_elements_at_0_K_eV": {"O": -1.1}, "in_equilibrium_with": ["O₂ gas at 1000 K and 1 bar"]}, "opposite_growth": {"chemical_potentials_from_elements_at_0_K_eV": {"O": -1.59}, "in_equilibrium_with": ["solid Bi₂Mo₂O₉ from the Materials Project", "solid Mo₄O₁₁ from OQMD"], "adds_to_formation_energy_eV": 0.49}, "unpaired_electrons": {"+2": 2, "+1": 1, "0": 0, "-2": 0}, "capture_of_a_carrier": {"charge_before": -1, "captures": "electron", "zero_phonon_line_eV": 1.93, "relaxation_energy_eV": 1.38, "mean_phonon_energy_meV": 39, "huang_rhys_factor": 35.1, "classical_barrier_to_nonradiative_capture_eV": 0.05, "emission_peak_if_radiative_eV": null, "emission_width_at_300_K_eV": null}}, "ground_state": {"method": "r²SCAN", "program": "our DFT code", "energy_above_hull_meV_per_atom": 0, "magnetic_order": "none"}, "notes_on_the_results": {"notes": ["Aligned by the mean electrostatic potential, HSE06's valence-band top lies 0.47 eV below r²SCAN's, and its conduction-band bottom 0.30 eV above r²SCAN's, whose gap is 2.91 eV with the supercell's settings. These values leave out spin–orbit coupling, which narrows the ground state's gap by 0.17 eV. Unless it is said below, a deep level stays put while those edges move, so its depth changes by that edge's shift.", "The level (0/−2) takes more than one electron at once (negative U), and there the charge −1 lies 0.15 eV higher. It isn't clear whether one of its orbitals shifts with a band edge from r²SCAN to HSE06, which leaves its level (+3/+2) unsettled.", "At a charge of −2, it has 2 Bi at 2.04 to 2.06 Å. At a charge of 0, it has 1 O at 1.47 Å. At a charge of +1, with one unpaired electron and 91% of the atoms' spin on two O, it has 1 O at 1.35 Å. At a charge of +2, with two unpaired electrons and 84% of the atoms' spin on two O, it has 1 O at 1.24 Å. At a charge of +3, with one unpaired electron and 70% of the atoms' spin on two O, it has 1 O at 1.27 Å, and one O atom has moved 0.7 Å towards it.", "From its element at 0 K, whatever else that would form, it costs 1.10 eV less.", "At a charge of −1 the defect can capture an electron from the conduction-band bottom, which frees 1.93 eV. The atoms then move, by 5.0 amu^½ Å in mass-weighted distance, and give 1.38 eV to phonons, so the emission peaks at 0.55 eV. Of that relaxation, 0.26 eV is the correction for the cell's size, mostly for the ions' polarisation beyond it. The motion and its forces are only those within the cell. By the forces that set off that motion, the phonons' mean energy is 39 meV, and so the Huang–Rhys factor is 35. That makes the band 0.55 eV wide at half its height in the cold, and 0.68 eV at 300 K. The two states' parabolas cross 0.05 eV up, which is the classical barrier to capture without light. Any error in HSE06's gap passes into these energies. This capture is at the level (−1/−2), 1.76 eV above the valence-band top and 1.93 eV below the conduction-band bottom. That isn't among the levels above, since the state at a charge of −1 misses being stable by 0.15 eV where it comes nearest. In that state, with one unpaired electron and 74% of the atoms' spin on one O, it has 3 O at 2.20 to 2.64 Å and 2 Bi at 2.24 to 2.26 Å. Stiff modes rule the phonons' mean energy, so the Huang–Rhys factor is a lower bound. By these energies so much of what the capture frees goes to phonons that it would hardly give light, so its peak and width are only for information. The electron is taken from its band's edge, though by this method it first traps itself in this crystal, by 0.56 eV, which would lower the zero-phonon line by as much. In our tests in GaN, this method's emission peaks were 0.15 to 0.9 eV too low.", "The energy at a charge of +3 turns on whether one of its orbitals shifts with a band edge from r²SCAN to HSE06, so neither that nor its levels are settled. Whether a charge more positive than +2 is stable isn't known, since that turns on an energy that this method can't give.", "These numbers aren't settled, and are only for information. With the Fermi level at the valence-band top, the formation energy came out at 1.20 eV at a charge of +4 and 0.04 eV at +3. Counted from the valence-band top, the runs put the level (+3/+2) at 0.22 eV.", "O₂ is taken as no richer than at 1000 K and 1 bar, and all else is at 0 K. With the Fermi level less than 0.59 eV below the conduction-band bottom its energy is below zero, so it would form until it had pushed the Fermi level back.", "The charge +1 is stable by only 0.02 eV, which is within this method's error, so it may not be stable at all. Each charge's spin was chosen in PBEsol, at a k-point that splits degenerate levels, so a higher one may be the true one. Only its likeliest places were calculated, so a lower one may have been missed. Only the nearest neighbours are listed, so longer bonds may be left out. In such a compound of Bi and Mo, HSE06's gap may be too wide as well as too narrow, and the levels' depths err with it. The edges' error also passes into the formation energies of charged states, and of those with a shallow or localised carrier.", "Another form of this crystal is 1 meV per atom lower, so this one may be unstable to a distortion that this supercell can't hold.", "The remaining notes are on the crystal's structure and ground state.", "The ground state's band edges weren't searched for again with spin–orbit coupling, so its gap with that may be too wide.", "Without spin–orbit coupling, a wide gap in r²SCAN of an oxide of Bi is typically within about 10% of the measured edge of absorption."]}, "run_times": {"this_property": ["Our DFT code, r²SCAN single point (68 atoms, 12 k-points): 19 s on 16 vCPUs (AMD EPYC).", "Our DFT code, HSE06 single point with band energies (68 atoms, 6 k-points, bands at 3 k-points): 7.0 min on 32 vCPUs (AMD EPYC).", "Our DFT code, r²SCAN single point with band energies (68 atoms, 24 k-points, bands at 4 k-points): 31 s on 16 vCPUs (AMD EPYC).", "Our DFT code, r²SCAN DFPT Γ-point phonons, permittivity and Born charges with their ground state (68 atoms, 20 k-points, further k-points of its own for the field's response): 13 min on 16 vCPUs (AMD EPYC).", "pydefect, finite-size charge corrections, 26 runs: 2 to 5 s each on 4 vCPUs (AMD EPYC), summing to 75 s.", "Its runs, timed or not, include those on the perfect crystal, and any on an element, but not those behind its hull of competing phases."]}}